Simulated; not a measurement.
{"formula": "BaRhF6", "space_group": "Fm-3m", "property": "relaxed structure and formation energy", "method": {"name": "r²SCAN", "program": "dft", "known_error": "On oxides and halides in our tests, it missed measured formation enthalpies by 0.07 eV per atom and volumes by 1% on average. Its competing phases and elements may have used any of our builds. Put on one zero, their energies agreed within 0.13 meV per atom in nine of ten, but about one magnetic run in fifty ended in another state."}, "notes": ["A learned potential took the relaxation's first steps, and DFT finished it. No distortion of lower symmetry was looked for, except any that an order of spins or orbitals brings, so the crystal may be unstable against one.", "The hull is built from a list of measured and predicted phases of these elements, in the same method. Most of those were relaxed by a learned potential and then loosely by DFT, which in a few left the potential's cell as it was.", "In our tests the cohesive energies of 22 transition metals missed by 0.4 eV per atom on average, and a compound carries its elements' errors in proportion.", "The formation energy is relative to bcc Ba, fcc Rh and F₂ molecules.", "Its gap is called direct or indirect in the zone of the magnetic cell, which is twice as large as the crystal's primitive cell and folds its bands.", "The calculation leaves out spin–orbit coupling, which is strong on Rh, and can change or remove the moments, and with them the order and any gap.", "r²SCAN can choose the wrong magnetic order, or give one to a crystal that really has none."], "caution": "Some of these results are doubtful; see the notes after them.", "structure": {"cell": {"a": 8.98}, "sites": [["Ba", "4a", 0, 0, 0], ["Rh", "4b", 0.5, 0.5, 0.5], ["F", "24e", 0.2869, 0, 0]], "relaxed_in": "r²SCAN", "before_relaxation": {"source": "a calculated one from the Alexandria database", "space_group": "Fm-3m", "cell": {"a": 9.078}, "sites": [["Ba", "4a", 0, 0, 0], ["Rh", "4b", 0.5, 0.5, 0.5], ["F", "24e", 0.2856, 0, 0]]}}, "values": {"formation_energy_eV_per_atom": -2.664, "energy_above_hull_meV_per_atom": 95, "cohesive_energy_eV_per_atom": 4.26, "band_gap_eV": 0.54, "gap_is_direct": true, "least_direct_gap_eV": 0.54, "density_g_per_cm3": 3.25, "volume_Å3_per_atom": 22.63, "magnetic_order": "antiferromagnetic", "kind_of_order_is_decided_in_this_method": false, "net_moment_μB_per_formula_unit": 0.0, "dimensions_of_bonding": 3, "is_polar": false, "nearest_neighbours_Å": {"Rh–F": 1.91, "Ba–F": 2.58}, "neighbours": {"Ba": "6 F at 2.58 Å [BaF₆ octahedron]", "Rh": "6 F at 1.91 Å [RhF₆ octahedron]", "F": "1 Rh at 1.91 Å and 1 Ba at 2.58 Å"}, "lowest_mixture_of_other_formulas": [{"formula": "BaRhF7", "space_group": "P-1", "share_of_atoms": 0.562, "formation_energy_eV_per_atom": -2.503, "structure_is_from": "our own calculations"}, {"formula": "BaRhF5", "space_group": "P2_12_12_1", "share_of_atoms": 0.438, "formation_energy_eV_per_atom": -2.91, "structure_is_by_analogy": true}], "energy_above_that_mixture_meV_per_atom": 17}, "notes_on_the_results": {"notes": ["The lowest orders that were compared lie within 1 meV per magnetic atom of each other, so in this method the crystal would order only below about 10 K, if at all, unless other pairs of spins couple more strongly.", "Through its 6 F, Ba shares corners with 6 Rh. Through its 6 F, Rh shares corners with 6 Ba.", "The crystal lies 95 meV per atom above another structure of this formula, one built by analogy with a form of BaIrF₆, in space group R-3. That structure has a formation energy of −2.759 eV per atom and 14.1 Å³ per atom, and is listed with 8 atoms in its primitive cell. On its own mesh of k-points, that structure's gap is 0.5 eV in r²SCAN (a full calculation may find another magnetic order, and a gap that differs by about 1 eV).", "Another structure of this formula, one from the Materials Project in space group R-3m, lies 90 meV per atom below the crystal.", "The magnetic order is undecided, since the lowest states are too close to rank with confidence.", "The gap depends on the order: in r²SCAN and on the same k-points, another state, with a net moment of 1.0 μB per formula unit, has a gap that is 0.09 eV narrower.", "A distortion to a lower symmetry strains the crystal by up to 0.3% and shifts atoms by up to 0.04 Å, which is averaged out in the structure that is given. Before that averaging, Rh has 6 F (4 at 1.90 and 2 at 1.95 Å).", "Without a U, the gap in r²SCAN of a compound with moments on an open d shell can be several times too narrow."]}, "run_times": {"relaxation_and_ground_state": ["The learned potential PET-MAD, first guess at the structure, which DFT may not use (8 atoms): 12 s on 4 vCPUs (Intel Xeon).", "r²SCAN single point, 7 runs (8 atoms, spin-polarised): from 7 s (5×5×5 k-mesh, light settings) to 17 s (8×8×8 k-mesh) on 4 vCPUs (AMD EPYC), summing to 76 s.", "r²SCAN relaxation (8 atoms, 6×6×6 k-mesh, spin-polarised, 5 steps): 18 s on 16 vCPUs (AMD EPYC).", "r²SCAN single point, 10 runs: from 5 s (8 atoms, 6×6×6 k-mesh, light settings) to 24 s (16 atoms, 108 k-points, spin-polarised) on 4 vCPUs (AMD EPYC), summing to 2.0 min.", "r²SCAN single point, 4 runs (spin-polarised): from 7 s (16 atoms, 108 k-points, light settings) to 47 s (32 atoms, 72 k-points) on 16 vCPUs (AMD EPYC), summing to 96 s.", "r²SCAN relaxation, 2 runs (spin-polarised): 10 s (8 atoms, 5×5×5 k-mesh, 8 steps) and 15 s (16 atoms, 64 k-points, 5 steps) on 16 vCPUs (AMD EPYC).", "r²SCAN single point with band energies, 2 runs (16 atoms, 108 k-points, spin-polarised): 11 s (bands at 16 k-points) and 20 s (bands at 79 k-points) on 16 vCPUs (AMD EPYC).", "Together these used 59 vCPU-minutes."]}}